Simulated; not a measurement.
{"formula": "Zr6TiRh5", "space_group": "Immm", "property": "plasma frequency and Fermi velocity", "method": {"name": "r²SCAN", "program": "The DFT code and BoltzTraP2 26.3.1", "known_error": "In our tests on 28 metals, its plasma frequencies missed the measured ones by 13% in the median and were mostly too high, most of all in the magnets Fe and FeSn, at 1.7 and 2.6 times the measured."}, "notes": ["BoltzTraP2 interpolated the bands from 2800 irreducible k-points. The sums over the Fermi surface are at 300 K, without spin–orbit coupling. The plasma frequency is Drude's, unscreened. All electrons are taken to have one mean free path λ, which isn't calculated. Correlations that make electrons heavier are left out.", "These are the figures of the magnetic order that is given, and can change much with that order.", "The remaining notes are on the crystal's structure and ground state.", "r²SCAN can give a metal moments that are too large, or that the real one lacks, and can choose the wrong order."], "values": {"plasma_frequency_eV": 3.29, "rms_fermi_velocity_1e5_m_per_s": 3.05, "resistivity_times_mean_free_path_1e-16_ohm_m2": 15.1, "lowest_plasma_frequency_eV": 2.92, "highest_plasma_frequency_eV": 3.73, "resistivity_times_mean_free_path_along_best_axis_1e-16_ohm_m2": 12.6, "resistivity_times_mean_free_path_along_worst_axis_1e-16_ohm_m2": 18.9, "spin_polarisation_of_current_percent": 12}, "structure": {"cell": {"a": 4.636, "b": 6.659, "c": 13.981}, "sites": [["Zr", "4g", 0, 0.2582, 0], ["Zr", "8l", 0, 0.246, 0.3312], ["Ti", "2b", 0, 0.5, 0.5], ["Rh", "2c", 0.5, 0.5, 0], ["Rh", "4i", 0, 0, 0.1581], ["Rh", "4j", 0.5, 0, 0.3271]], "relaxed_in": "r²SCAN", "starting_structure": "a calculated one from the Alexandria database"}, "ground_state": {"method": "r²SCAN", "program": "dft", "energy_above_hull_meV_per_atom": 77, "magnetic_order": "ferromagnetic"}, "notes_on_the_results": {"notes": ["The plasma frequency is 3.73 eV along b, 3.18 along a and 2.92 along c, with a root mean square of 3.29.", "The resistivity times λ is 12.6 × 10⁻¹⁶ Ω m² along b, 15.1 along a and 18.9 along c, with a harmonic mean of 15.1.", "The mean plasma frequency is 2.46 eV for the majority spin and 2.19 eV for the minority spin, which add in squares. In these sums the two spins have 0.39 and 0.41 states per eV and atom, with root-mean-square velocities of 3.25 and 2.83 × 10⁵ m/s. With one relaxation time, the current's spin polarisation is 12%, in favour of the majority spin."]}, "run_times": {"this_property": ["r²SCAN single point with band energies, 16 runs (12 atoms, 576 k-points, spin-polarised): from 33 s (bands at 466 k-points) to 2.5 min (bands at 467 k-points) on 16 vCPUs, summing to 17 min.", "BoltzTraP2, band interpolation and Boltzmann transport, 5 runs (12 atoms): from 4 s (17 bands, 65 irreducible k-points) to 73 s (20 bands, 2,800 irreducible k-points) on 4 vCPUs (AMD EPYC), summing to 1.8 min.", "Together these used 4.7 vCPU-hours."]}}